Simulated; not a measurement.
{"formula": "K2YSbSe4", "space_group": "P2/m", "property": "effective masses", "method": {"name": "r²SCAN+rVV10 without spin–orbit coupling or phonons, as the bare bands' conductivity masses, averaged over each edge's carriers at 300 K", "program": "The DFT code and BoltzTraP2 26.3.1", "known_error": "In our tests against HSE06 with spin–orbit coupling, r²SCAN's mean masses were 8% off for the electrons of 12 semiconductors and 13% off for the holes of nine, which were mostly too light."}, "notes": ["A carrier's mass is the harmonic mean over directions.", "The distance to the next band is the least at one k-point, among the states within 0.1 eV of the edge.", "Spin–orbit coupling on its heavy atoms can change the masses markedly.", "Coordinates of k are in the reciprocal axes of the conventional cell.", "The remaining notes are on the crystal's structure and ground state.", "The gap in r²SCAN+rVV10 is typically 20 to 30% too narrow, by our tests."], "caution": "Some of these results are doubtful; see the notes after them.", "structure": {"cell": {"a": 7.288, "b": 4.176, "c": 7.918, "beta": 107.58}, "sites": [["K", "1a", 0, 0, 0], ["K", "1e", 0.5, 0.5, 0], ["Y", "1f", 0, 0.5, 0.5], ["Sb", "1g", 0.5, 0, 0.5], ["Se", "2m", 0.2349, 0, 0.7077], ["Se", "2n", 0.2617, 0.5, 0.2911]], "relaxed_in": "r²SCAN+rVV10", "starting_structure": "a calculated one from the Alexandria database"}, "values": {"electron_mass_mₑ": 0.36, "electron_masses_by_direction_mₑ": {"along b": 0.19, "at 8° from a": 0.45, "at 8° from the normal to the ab plane": 1.3}, "electron_density_of_states_mass_mₑ": 0.55, "effective_density_of_conduction_states_at_300_K_per_cm3": 1e+19, "conduction_bottom_at": "zone-boundary point k = (0, 0, 0.5)", "distance_to_the_next_conduction_band_eV": 0.68, "hole_mass_mₑ": 0.95, "hole_masses_by_direction_mₑ": {"along a": 0.39, "along b": 1.8, "normal to the ab plane": 17}, "hole_density_of_states_mass_mₑ": 3.9, "effective_density_of_valence_states_at_300_K_per_cm3": 2e+20, "valence_top_at": "near k = (0.5, 0.08, −0.03)", "distance_to_the_next_valence_band_eV": 0.7}, "ground_state": {"method": "r²SCAN+rVV10", "program": "dft", "energy_above_hull_meV_per_atom": 11, "magnetic_order": "none"}, "notes_on_the_results": {"notes": ["HSE06 puts the valence top at zone-boundary point k = (0, 0.5, 0.5), so the holes' masses may differ from these."]}, "run_times": {"this_property": ["r²SCAN+rVV10 single point with band energies, 5 runs (8 atoms, 48 k-points): from 6 s (bands at 74 k-points) to 11 s (bands at 320 k-points) on 16 vCPUs, summing to 37 s.", "r²SCAN+rVV10 single point with band energies (8 atoms, 48 k-points, bands at 1 k-point): 8 s on 4 vCPUs (Intel Xeon).", "BoltzTraP2, band interpolation and Boltzmann transport (8 atoms, 2 bands, 583 irreducible k-points): 4 s on 4 vCPUs (AMD EPYC).", "Together these used 11 vCPU-minutes."]}}